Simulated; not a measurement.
{"formula": "CaLaMgTaO6", "space_group": "Pc", "property": "effective masses", "method": {"name": "r²SCAN without spin–orbit coupling or phonons, as the bare bands' conductivity masses, averaged over each edge's carriers at 300 K", "program": "The DFT code and BoltzTraP2 26.3.1", "known_error": "We have no test on bands as narrow as its holes', whose masses depend strongly on the functional, and whose real carriers often hop as small polarons, while in our tests the electrons' masses of 12 semiconductors were 8% off HSE06's."}, "notes": ["A carrier's mass is the harmonic mean over directions.", "The distance to the next band is the least at one k-point, among the states within 0.1 eV of the edge.", "Spin–orbit coupling on its heavy atoms can change the masses markedly.", "Coordinates of k are in the reciprocal axes of the conventional cell.", "The remaining notes are on the crystal's structure and ground state.", "In a wide-gap oxide of Ti, V, Nb, Ta, Mo or W, the gap in r²SCAN is typically 0 to 15% below the measured edge of absorption, by our tests."], "caution": "Some of these results are doubtful; see the notes after them.", "structure": {"cell": {"a": 5.54, "b": 5.644, "c": 9.63, "beta": 125.04}, "sites": [["Ca", "2a", 0, 0.2026, 0], ["La", "2a", 0.4777, 0.2885, 0.4974], ["Mg", "2a", 0.2373, 0.2501, 0.7493], ["Ta", "2a", 0.7358, 0.2481, 0.2473], ["O", "2a", 0.0648, 0.0441, 0.2923], ["O", "2a", 0.4036, 0.4478, 0.2035], ["O", "2a", 0.4879, 0.0357, 0.7024], ["O", "2a", 0.5854, 0.2736, 0.0053], ["O", "2a", 0.8976, 0.2211, 0.4927], ["O", "2a", 0.9841, 0.465, 0.7983]], "relaxed_in": "r²SCAN", "starting_structure": "a calculated one from the Materials Project"}, "values": {"electron_mass_mₑ": 2.6, "electron_masses_by_direction_mₑ": {"along b": 1.9, "at 16° from c": 2.4, "at 16° from the normal to the bc plane": 5.1}, "electron_density_of_states_mass_mₑ": 2.5, "effective_density_of_conduction_states_at_300_K_per_cm3": 9.7e+19, "conduction_bottom_at": "Γ", "distance_to_the_next_conduction_band_eV": 0.14, "hole_mass_mₑ": 7.4, "hole_masses_by_direction_mₑ": {"at 27° from [101]": 5.2, "at 9° from [10−1]": 8.4, "along b": 10}, "hole_density_of_states_mass_mₑ": 13, "effective_density_of_valence_states_at_300_K_per_cm3": 1.1e+21, "valence_top_at": "near k = (0.39, 0.01, −0.57)", "distance_to_the_next_valence_band_eV": 0.0}, "ground_state": {"method": "r²SCAN", "program": "dft", "energy_above_hull_meV_per_atom": 0, "magnetic_order": "none"}, "notes_on_the_results": {"notes": ["With spin–orbit coupling the valence top is at Γ, so the holes' masses may differ from these."]}, "run_times": {"this_property": ["r²SCAN single point with band energies, 5 runs (20 atoms, 36 k-points): from 16 s (bands at 67 k-points) to 41 s (bands at 320 k-points) on 16 vCPUs (AMD EPYC), summing to 2.4 min.", "r²SCAN single point with band energies, 2 runs (20 atoms, 36 k-points): 19 s (bands at 1 k-point) and 28 s (bands at 19 k-points) on 4 vCPUs (AMD EPYC).", "BoltzTraP2, band interpolation and Boltzmann transport (20 atoms, 13 bands, 588 irreducible k-points): 26 s on 4 vCPUs (AMD EPYC).", "Together these used 44 vCPU-minutes."]}}